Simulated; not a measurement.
{"formula": "AgCuZnSnTe4", "space_group": "I-4", "property": "point defect", "of": {"defect": "Cu on Zn's site"}, "method": {"name": "r²SCAN+rVV10 supercell at one k-point, searched from several starting structures in PBEsol, corrected for its size, and set against HSE06's band edges", "program": "VASP 6.6.1, with our DFT code for the band edges and the permittivity, and pydefect 0.10.1 for the correction", "known_error": "This sort of defect wasn't checked systematically, but donors' levels deeper than 0.1 eV were 0.4 eV from measured ones on average, and anion vacancies' 0.6 eV; formation energies were 0.5 eV off for Schottky and Frenkel pairs, nearly all in halides, and a like calculation of neutral oxygen vacancies was 0.8 eV off; those tests had no host whose gap r²SCAN closes."}, "notes": ["Charges from +1 to −3 were calculated, in a supercell of 48 atoms whose images lie 11.6 Å apart. There, at one mean-value k-point, away from Γ, VASP relaxed 16 defect structures with PBEsol, and then, with r²SCAN+rVV10, the best at each charge that the defect held. A relaxation stops, often at its first step in the second functional, once it is predicted to gain under 4 meV more in the first or 8 meV in the second, and that gain is counted. One that runs out of steps may have up to 50 meV left. The size correction (after Kumagai and Oba) uses a static permittivity of 10.8 to 11.4 by axis, from our DFT code's perturbation theory with r²SCAN. That functional gives this crystal next to no gap, so the permittivity is a rough one, from a coarse k-mesh that avoids the points of high symmetry, and with the response to a field in HSE06.", "Where Cu has a partly filled d or f shell, its levels are less sure, since r²SCAN misplaces such a shell.", "The remaining notes are on the crystal's structure and ground state.", "r²SCAN+rVV10 puts Cu's and Ag's filled d levels too high, so such a compound's gap is typically 0.6 to 1.1 eV too narrow, and can close."], "caution": "Some of these results are doubtful; see the notes after them.", "values": {"host_band_gap_eV": 0.44, "stable_charges": [0, -1], "transition_levels": [{"charges": "0/-1", "above_valence_band_eV": 0.06, "below_conduction_band_eV": 0.38, "kind": "shallow acceptor"}], "formation_energy_with_fermi_level_at_valence_band_top_eV": {"0": 0.23, "-1": 0.29}, "formation_energy_with_fermi_level_in_mid_gap_eV": 0.07, "growth_for_these_energies": {"favours_the_defect": "most", "chemical_potentials_from_elements_at_0_K_eV": {"Cu": -0.16, "Zn": -1.07}, "in_equilibrium_with": ["the phases into which the crystal would decompose, in its place", "elemental Te", "solid Ag₂Te from the Materials Project", "solid ZnTe from the Materials Project", "solid AgSnTe₂ (structure by analogy)", "solid Cu₅Sn₂Te₇ from the Materials Project"]}}, "structure": {"cell": {"a": 6.198, "c": 12.423}, "sites": [["Ag", "2a", 0, 0, 0], ["Cu", "2b", 0, 0, 0.5], ["Zn", "2c", 0, 0.5, 0.25], ["Sn", "2d", 0, 0.5, 0.75], ["Te", "8g", 0.2263, 0.2468, 0.3807]], "relaxed_in": "r²SCAN+rVV10", "starting_structure": "a calculated one from the Open Quantum Materials Database"}, "ground_state": {"method": "r²SCAN+rVV10", "program": "our DFT code", "energy_above_hull_meV_per_atom": 26, "magnetic_order": "none"}, "notes_on_the_results": {"notes": ["Aligned by the mean electrostatic potential, HSE06's valence-band top lies 0.34 eV below r²SCAN+rVV10's, and its conduction-band bottom 0.12 eV above r²SCAN+rVV10's, whose bands overlap by 0.03 eV with the supercell's settings. Since its bands meet or nearly do, r²SCAN+rVV10's edges needn't be the same states as HSE06's, so whatever rests on them is rough. Spin–orbit coupling is left out, and may narrow that gap by up to a few tenths of an eV. Unless it is said below, a deep level stays put while those edges move, so its depth changes by that edge's shift.", "The level (0/−1) is shallow: no deeper state of its hole was found by a search that began in PBEsol, and a hydrogen-like model with a calculated band mass of 0.54 free-electron masses binds it by roughly 0.059 eV.", "At a charge of −1, it has 4 Te at 2.57 Å, where Zn had 4 Te at 2.66 Å.", "These energies put the crystal 26 meV per atom above its competing phases of other formulas, which is within the functional's error, so it is taken as level with them, which narrows the chemical potentials' range or fixes them.", "With the Fermi level at the valence-band top, the formation energy is 0.80 eV at a charge of +1. By these runs that charge is never stable, and in a larger cell the defect may not keep it.", "With the Fermi level less than 0.15 eV below the conduction-band bottom its energy is below zero, so it would form until it had pushed the Fermi level back.", "With so narrow a gap in r²SCAN the bands are far from parabolic, so the band mass is rough, and so is a shallow level's depth. Only the nearest neighbours are listed, so longer bonds may be left out."]}, "run_times": {"this_property": ["Our DFT code, r²SCAN single point, 2 runs (8 atoms): 9 s (36 k-points) and 49 s (432 k-points) on 4 vCPUs (Intel Xeon).", "Our DFT code, r²SCAN single point with band energies, 3 runs (8 atoms): from 30 s (75 k-points, bands at 4 k-points) to 54 s (200 k-points, bands at 143 k-points) on 4 vCPUs, summing to 1.9 min.", "Our DFT code, r²SCAN single point with band energies (8 atoms, 200 k-points, bands at 476 k-points): 4 s on one H100 GPU.", "Our DFT code, HSE06 single point with band energies, 2 runs (8 atoms, 75 k-points): 65 s (bands at 3 k-points) and 1.9 min (bands at 2 k-points) on 16 vCPUs (AMD EPYC).", "Our DFT code, HSE06 single point (8 atoms, 75 k-points): 60 s on 16 vCPUs (Intel Xeon 6975P-C).", "Our DFT code, r²SCAN DFPT permittivity and Born charges with their ground state, stopped by an error (8 atoms, 32 k-points): 11 s on 16 vCPUs (AMD EPYC).", "Our DFT code, HSE06 DFPT permittivity and Born charges with their ground state (8 atoms, 32 k-points): 26 min on 16 vCPUs (Intel Xeon 6975P-C).", "Our DFT code, r²SCAN DFPT Γ-point phonons with their ground state (8 atoms, 32 k-points): 63 min on 4 vCPUs (Intel Xeon 6975P-C).", "pydefect, finite-size charge corrections, 17 runs: 2 to 3 s each on 4 vCPUs, summing to 43 s.", "Its runs, timed or not, include those on the perfect crystal, and any on an element, but not those behind its hull of competing phases."]}}